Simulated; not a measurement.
{"formula": "Ag2Cu2O3", "space_group": "I4_1/amd", "property": "Bader charges", "method": {"name": "r²SCAN, with Bader's analysis of the density", "program": "our DFT code", "known_error": "In our tests on over 100 crystals, our DFT code's and VASP's mean charges of an element differed by 0.01 e in the median, and by about 0.3 e at most, in perchlorates, where our DFT code's match a calculation with all the electrons."}, "notes": ["A Bader charge is not an oxidation state: in a salt it's usually smaller, and in an alloy it also counts how the atoms share the space.", "Our own script averages the atoms' charges, and gives any maximum of the density on a bond between two like atoms of a non-metal or metalloid to those atoms.", "The remaining notes are on the crystal's structure and ground state.", "r²SCAN binds monovalent Cu in oxides too weakly against divalent Cu and the metal, by about 0.1 eV for each Cu atom in our test against measurement. So it makes Cu₂O unstable against CuO and Cu, though the real one is stable.", "r²SCAN can choose the wrong magnetic order, or give one to a crystal that really has none."], "caution": "The crystal's structure or ground state is in some doubt; see the notes after the results.", "values": {"mean_charges_e": {"Ag": 0.5, "Cu": 1.1, "O": -1.06}, "mean_basin_volumes_Å3": {"Ag": 19.1, "Cu": 10.4, "O": 11.1}}, "structure": {"origin_choice": 2, "cell": {"a": 5.871, "c": 10.719}, "sites": [["Ag", "8c", 0, 0, 0], ["Cu", "8d", 0, 0, 0.5], ["O", "4b", 0, 0.25, 0.375], ["O", "8e", 0, 0.25, 0.1372]], "relaxed_in": "r²SCAN", "starting_structure": "a measured one from the Crystallography Open Database"}, "ground_state": {"method": "r²SCAN", "program": "our DFT code", "energy_above_hull_meV_per_atom": 8, "magnetic_order": "antiferromagnetic"}, "notes_on_the_results": {"notes": ["The remaining notes are on the crystal's structure and ground state.", "In its magnetic order, a distortion strains the crystal by up to 0.9% and shifts atoms by up to 0.02 Å, which is averaged out in the structure that is given.", "Without a U, the gap in r²SCAN of a compound with moments on an open d shell can be several times too narrow."]}, "run_times": {"this_property": ["Our DFT code, r²SCAN single point with Bader charges (28 atoms, 128 k-points, spin-polarised): 49 s on 16 vCPUs (AMD EPYC)."]}}